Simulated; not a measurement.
{"what": "Decomposition of CH3F in the gas", "formula": "CH3F", "about": "The first step by which one uncharged molecule falls into two, in the gas, which competes with atomic layer deposition. Routes of several steps, chains of radicals, reactions between molecules and those on surfaces weren't searched, and any of them can be far faster. The molecule is a precursor, a co-reactant or a possible by-product of a cycle that deposits a conductor, and may never have been made. Formulas show which atoms are joined, and no multiple bonds.", "method": {"program": "The DFT code, in Gaussian basis sets, with all electrons and scalar relativity (X2C), but for the values that are marked as in plane waves.", "search": "The learned potential OrbMol-v2 searched each species' shapes, conformers and spins. It also ranked the breaking of every bond outside a ring, and the usual eliminations, in which an atom or group moves through a ring of up to six to another that then leaves. It sought the saddles of up to six with low products. DFT followed the loss of each ligand from a metal, and what the potential found likeliest of the rest. Retro-ene steps, those that break two bonds of a ring, and most within one alkyl group weren't searched.", "structures": "The lowest few forms of each low spin, and the saddles, were relaxed in PBE0-D3(BJ), which also gave the harmonic vibrations. That used x2c-TZVPPall on C and H, and the energies' basis on other atoms.", "energies": "Single points on those structures, each with a search for lower electronic states, in x2c-TZVPPall (quadruple zeta from K on) with added diffuse functions, and with no counterpoise correction. Open shells are unrestricted, and so is a singlet where that lowers it. Each species has the spin that is lowest in ωB97M-V, which is the main method, and a saddle has the molecule's. ωB97M(2) is a double hybrid, which can fail badly for a partly filled d shell.", "CCSD(T)": "On restricted Hartree–Fock orbitals, in x2c-TZVPPall, plus MP2's change on going to x2c-QZVPPall with added diffuse functions. Hf to Hg instead have cc-pwCVTZ-PP and cc-pwCVQZ-PP, with core potentials. The valence is correlated, with any shells just under it. It isn't extrapolated to a complete basis.", "plane_waves": "Four functionals that are used on metals' surfaces are shown for comparison, and enter no rate. They are PAW single points on the same structures and spins, with 10 Å or more between periodic images, and cutoffs centred on 510 or 570 eV. RPBE has no dispersion, and optB88-vdW is close kin to rev-vdW-DF2, so their agreement shows little.", "thermal_terms": "An ideal gas of rigid rotors with unscaled harmonic vibrations, in one conformer. The entropy of modes under about 100 cm⁻¹ is damped by Grimme's formula. All the methods share these terms, and the spin–orbit shift.", "charges_and_bond_orders": "Intrinsic charges come from the DFT code's own form of intrinsic atomic orbitals, and bond orders are Wiberg–Mayer indices in similar orbitals.", "rates": "A channel with a saddle has transition-state theory's rate, with no tunnelling. One without is a rough ceiling, as no path was calculated: the equilibrium constant, times the rate at which its products would rejoin at every collision of hard spheres 5 Å across. That ceiling and kT/h cap every channel. A barrier to rejoining, a change of spin or the need to line up can make the real rate lower by powers of ten. Each is then slowed to 100 Pa of N2 by Lindemann and Hinshelwood's formula, with strong collisions and harmonic states. They're forward rates alone, and an error of 10 kJ/mol changes one 8-fold at 300 °C. The shared entropies' error can be tenfold too, and isn't in the spread."}, "check_against_measurements": "A check on 9 measured activation energies (of β-hydride elimination from alkyls of B, Al and Ga, and of the decay of SiH4, Si2H6 and GeH4) missed its marks, as only 5 gave a saddle in PBE0. With ωB97M-V added for such saddles, 9 of the same cases give one, and ωB97M-V is off by a mean of 10 kJ/mol (6.3%), and most on Si2H6, whose saddle lies under its products. Its changes between like molecules are 83% off, and too few are clear for a verdict. On 36 measured main-group bond enthalpies (nearly all to H, halogens or alkyls, and none of them to Ga or In), ωB97M-V is off by a mean of 10 kJ/mol (3.1%), and passes the marks that were set beforehand. Those had too few cases like this molecule's fastest channel to check it. Against 5 measured rates of silanes' and aluminium alkyls' eliminations at high pressure, the rates were off by a mean factor of 18.1 in ωB97M-V, 19.8 in PBE0-D3(BJ) and 86.0 in r²SCAN-D4. As free-energy barriers, in ωB97M-V, 8 differences between them of over 0.2 eV (0.68 on average) were 29% off, and 100% had the right sign. So ωB97M-V missed our pass mark (tenfold, with differences under 50% off and 85% right in sign). No transition metal's rate was checked, nor the slowing at low pressure.", "searched": {"starts_of_the_molecule": 16, "channels_ranked_by_the_learned_potential": 3, "saddles_sought": 1, "saddles_that_it_found": 1}, "channels": [{"reaction": "CH3F → CHF + H2", "how": "H and H join and leave the same C", "products_less_the_molecule": {"enthalpy_at_298_K_kJ_per_mol": {"ωB97M-V": 382.0, "PBE0-D3(BJ)": 402.1, "r²SCAN-D4": 388.3, "ωB97M(2)": 388.0, "CCSD(T)": 380.1}, "agreement": "They agree on its sign, and span 22 kJ/mol, or 6% of ωB97M-V's.", "the_same_in_plane_waves": {"rev-vdW-DF2": 379.0, "r²SCAN+rVV10": 387.6, "optB88-vdW": 374.1, "RPBE": 367.3}, "PBE0-D3(BJ)_entropy_at_298_K_and_1_bar_J_per_mol_K": 131}, "saddle": {"notes": "It's the lowest of 16 tries with the learned potential, refined in ωB97M-V. It was followed downhill to both sides in ωB97M-V. PBE0-D3(BJ) gave no saddle, so for this barrier the molecule's structure and vibrations are ωB97M-V's too.", "over_the_molecule": {"enthalpy_at_298_K_kJ_per_mol": {"ωB97M-V": 396.4, "PBE0-D3(BJ)": 406.0, "r²SCAN-D4": 395.8, "ωB97M(2)": 407.1, "CCSD(T)": 402.0}, "agreement": "They agree on its sign, and span 11 kJ/mol, or 3% of ωB97M-V's.", "the_same_in_plane_waves": {"rev-vdW-DF2": 378.0, "r²SCAN+rVV10": 394.6, "optB88-vdW": 378.2, "RPBE": 375.6}, "ωB97M-V_entropy_at_298_K_and_1_bar_J_per_mol_K": 22}, "in_ωB97M-V": {"imaginary_wavenumber_cm⁻¹": 586, "breaking": [{"bond": "C–H", "length_Å": 1.569, "PBE0_order": 0.3}, {"bond": "C–H", "length_Å": 1.884, "PBE0_order": 0.29}], "forming": [{"bond": "H–H", "length_Å": 0.79, "PBE0_order": 0.67}], "atoms_Å": "C 0.000 0.000 0.000; H -0.696 0.829 0.268; H -1.322 -0.128 -1.337; H -0.555 -0.289 -1.439; F -0.400 -1.017 0.757"}}, "forward_rate_at_300_°C": {"log10_per_s_in_100_Pa_of_N2": {"ωB97M-V": -23.4, "PBE0-D3(BJ)": -24.3, "r²SCAN-D4": -23.4, "ωB97M(2)": -24.3, "CCSD(T)": -23.9}, "in_ωB97M-V": {"at_high_pressure": {"log10_per_s": -21.8, "Arrhenius_energy_kJ_per_mol": 404, "log10_of_the_prefactor_per_s": 15.0}, "log10_of_the_share_of_10_Pa_of_this_reactant_that_this_step_alone_would_split_at_equilibrium": -11.9}}}, {"reaction": "CH3F → CH2F + H", "how": "a covalent bond breaks", "products_less_the_molecule": {"enthalpy_at_298_K_kJ_per_mol": {"ωB97M-V": 420.3, "PBE0-D3(BJ)": 405.8, "r²SCAN-D4": 400.1, "ωB97M(2)": 422.6, "CCSD(T)": 421.8}, "agreement": "They agree on its sign, and span 23 kJ/mol, or 5% of ωB97M-V's.", "the_same_in_plane_waves": {"rev-vdW-DF2": 416.3, "r²SCAN+rVV10": 399.7, "optB88-vdW": 413.0, "RPBE": 394.8}, "PBE0-D3(BJ)_entropy_at_298_K_and_1_bar_J_per_mol_K": 122}, "ceiling_on_the_forward_rate_at_300_°C": {"log10_per_s_in_100_Pa_of_N2": {"ωB97M-V": -24.9, "PBE0-D3(BJ)": -23.7, "r²SCAN-D4": -23.3, "ωB97M(2)": -25.2, "CCSD(T)": -25.1}, "in_ωB97M-V": {"at_high_pressure": {"log10_per_s": -21.2, "Arrhenius_energy_kJ_per_mol": 424, "log10_of_the_prefactor_per_s": 17.5}, "log10_of_the_share_of_10_Pa_of_this_reactant_that_this_step_alone_would_split_at_equilibrium": -13.9}}}, {"reaction": "CH3F → CH3 + F", "how": "a covalent bond breaks", "products_less_the_molecule": {"enthalpy_at_298_K_kJ_per_mol": {"ωB97M-V": 461.4, "PBE0-D3(BJ)": 450.9, "r²SCAN-D4": 441.7, "ωB97M(2)": 459.5, "CCSD(T)": 455.2}, "agreement": "They agree on its sign, and span 20 kJ/mol, or 4% of ωB97M-V's.", "the_same_in_plane_waves": {"rev-vdW-DF2": 485.2, "r²SCAN+rVV10": 445.0, "optB88-vdW": 474.7, "RPBE": 446.4}, "spin–orbit_shift_within_those_kJ_per_mol (only degenerate radicals' and atoms' first-order lowering)": -1.7, "PBE0-D3(BJ)_entropy_at_298_K_and_1_bar_J_per_mol_K": 131}, "ceiling_on_the_forward_rate_at_300_°C": {"log10_per_s_in_100_Pa_of_N2": {"ωB97M-V": -28.4, "PBE0-D3(BJ)": -27.5, "r²SCAN-D4": -26.7, "ωB97M(2)": -28.2, "CCSD(T)": -27.9}, "in_ωB97M-V": {"at_high_pressure": {"log10_per_s": -24.9, "Arrhenius_energy_kJ_per_mol": 464, "log10_of_the_prefactor_per_s": 17.4}, "log10_of_the_share_of_10_Pa_of_this_reactant_that_this_step_alone_would_split_at_equilibrium": -15.5}}}], "these_channels_together": {"conditions": "10 Pa of the vapour in 100 Pa of N2. In ωB97M-V at 300 °C the fastest is CH3F → CHF + H2, which has the rate of its saddle. It's for single molecules, with no oligomer counted.", "fastest_of_them_at_300_°C": {"ωB97M-V": "CH3F → CHF + H2", "PBE0-D3(BJ)": "CH3F → CH2F + H", "r²SCAN-D4": "CH3F → CH2F + H", "ωB97M(2)": "CH3F → CHF + H2", "CCSD(T)": "CH3F → CHF + H2"}, "log10_of_the_forward_rate_per_s": {"100 °C": {"ωB97M-V": -42.8, "PBE0-D3(BJ)": -43.2, "r²SCAN-D4": -42.3, "ωB97M(2)": -44.2, "CCSD(T)": -43.5}, "200 °C": {"ωB97M-V": -31.1, "PBE0-D3(BJ)": -31.3, "r²SCAN-D4": -30.6, "ωB97M(2)": -32.1, "CCSD(T)": -31.6}, "300 °C": {"ωB97M-V": -23.4, "PBE0-D3(BJ)": -23.6, "r²SCAN-D4": -23.0, "ωB97M(2)": -24.3, "CCSD(T)": -23.9}, "400 °C": {"ωB97M-V": -18.1, "PBE0-D3(BJ)": -18.2, "r²SCAN-D4": -17.7, "ωB97M(2)": -18.8, "CCSD(T)": -18.5}}, "spread_across_methods_in_powers_of_ten": {"100 °C": 1.9, "200 °C": 1.5, "300 °C": 1.3, "400 °C": 1.1}, "°C_at_which_the_forward_rate_reaches_0.01_per_s": {"ωB97M-V": "over 800", "PBE0-D3(BJ)": "over 800", "r²SCAN-D4": "over 800", "ωB97M(2)": "over 800", "CCSD(T)": "over 800"}, "°C_at_which_CH3F → CHF + H2_alone_would_split_1%_of_10_Pa_of_its_reactant_at_equilibrium": {"ωB97M-V": "over 800", "PBE0-D3(BJ)": "over 800", "r²SCAN-D4": "over 800", "ωB97M(2)": "over 800", "CCSD(T)": "over 800"}}, "species": [{"species": "CH3F", "spin_in_ωB97M-V": "singlet", "in_PBE0-D3(BJ)": {"bond_lengths_Å": {"C–H": [1.09], "C–F": [1.38]}, "dipole_moment_D": 1.78, "highest_filled_level_eV": -9.87, "orbital_gap_eV": 9.78, "zero_point_energy_kJ_per_mol": 103.2, "entropy_at_298_K_J_per_mol_K": 223, "atoms_Å": "C 0.000 0.000 0.000; H 0.364 0.997 0.251; H -1.012 0.064 -0.404; H 0.664 -0.466 -0.730; F -0.021 -0.770 1.142"}}, {"species": "CH2F", "spin_in_ωB97M-V": "doublet", "in_PBE0-D3(BJ)": {"bond_lengths_Å": {"C–H": [1.08], "C–F": [1.33]}, "atoms_Å": "C 0.000 0.000 0.000; H 0.752 0.412 -0.658; H -0.037 -1.031 0.324; F -1.175 0.625 -0.026"}}, {"species": "H", "spin_in_ωB97M-V": "doublet"}, {"species": "CH3", "spin_in_ωB97M-V": "doublet", "in_PBE0-D3(BJ)": {"bond_lengths_Å": {"C–H": [1.08]}, "atoms_Å": "C 0.000 0.000 0.000; H 0.208 0.568 0.894; H -0.318 -1.029 0.076; H 0.110 0.460 -0.970"}}, {"species": "F", "spin_in_ωB97M-V": "doublet"}, {"species": "CHF", "spin_in_ωB97M-V": "singlet", "other_low_spins'_electronic_energies_over_it_kJ_per_mol": {"triplet": {"ωB97M-V": 66.9, "PBE0-D3(BJ)": 34.7, "r²SCAN-D4": 24.3, "ωB97M(2)": 58.0}}, "in_PBE0-D3(BJ)": {"bond_lengths_Å": {"C–H": [1.12], "C–F": [1.3]}, "atoms_Å": "C 0.000 0.000 0.000; H 0.637 0.216 -0.892; F -0.131 -1.297 0.009"}}, {"species": "H2", "spin_in_ωB97M-V": "singlet", "in_PBE0-D3(BJ)": {"bond_lengths_Å": {"H–H": [0.74]}, "atoms_Å": "H 0.000 0.000 0.000; H -0.017 0.678 -0.309"}}], "relaxed_again_in_plane_waves": {"method": "From the same search, relaxed in rev-vdW-DF2 with the spin held, and with vibrations by finite differences. Its entropy is harmonic, at 1 bar, with softer modes raised to 50 cm⁻¹.", "species": [{"species": "CH3F", "in_rev-vdW-DF2": {"spin": "singlet", "entropy_at_298_K_J_per_mol_K": 223, "wavenumbers_cm⁻¹_(imaginary_as_negative)": "1012 1154 1154 1432 1443 1443 2942 3025 3026"}}]}, "run_times": ["search over shapes, conformers and spins, with the learned potential OrbMol-v2, 5 runs (2 to 5 atoms): 13 to 17 s each on 4 vCPUs (AMD EPYC).", "rev-vdW-DF2 relaxations and vibrations in plane waves, in the DFT code (5 atoms): 166 s on 8 vCPUs (AMD EPYC).", "single points in four functionals in plane waves, in the DFT code, 11 runs (1 to 5 atoms): 44 to 139 s each on 8 vCPUs (AMD EPYC, Intel Xeon).", "PBE0-D3(BJ) relaxations and vibrations, in the DFT code, 7 runs (1 to 5 atoms): 3 to 51 s each on 4 vCPUs (AMD EPYC).", "single points in four functionals, with PBE0's charges and bond orders, in the DFT code, 10 runs (1 to 5 atoms): 4 to 25 s each on 4 vCPUs (AMD EPYC).", "survey of the ways to fall apart, with the learned potential OrbMol-v2 (5 atoms): 15 s on 4 vCPUs (AMD EPYC).", "CCSD(T) in a triple-zeta basis, and MP2 in a quadruple-zeta one, in the DFT code, 9 runs (1 to 5 atoms): 2 to 8 s each on 4 vCPUs (AMD EPYC).", "search for a saddle point, with the learned potential OrbMol-v2 (5 atoms): 46 s on 4 vCPUs (AMD EPYC).", "PBE0-D3(BJ) saddle search and vibrations, in the DFT code (5 atoms): 42 s on 4 vCPUs (AMD EPYC).", "ωB97M-V saddle search, relaxations and vibrations, in the DFT code (5 atoms): 120 s on 4 vCPUs (AMD EPYC)."]}